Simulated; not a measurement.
{"formula": "AgGe2Te4", "space_group": "P-42m", "property": "Bader charges", "method": {"name": "r²SCAN+rVV10, with Bader's analysis of the density", "program": "our DFT code", "known_error": "In our tests on over 100 crystals, our DFT code's and VASP's mean charges of an element differed by 0.01 e in the median, and by about 0.3 e at most, in perchlorates, where our DFT code's match a calculation with all the electrons."}, "notes": ["A Bader charge is not an oxidation state: in a salt it's usually smaller, and in an alloy it also counts how the atoms share the space.", "Our own script averages the atoms' charges, and gives any maximum of the density on a bond between two like atoms of a non-metal or metalloid to those atoms.", "Electrons between the atoms, as in an electride, count as an atom's unless the density has a maximum there.", "The values leave out spin–orbit coupling."], "structure": {"cell": {"a": 6.028, "c": 6.074}, "sites": [["Ag", "1a", 0, 0, 0], ["Ge", "2f", 0.5, 0, 0.5], ["Te", "4n", 0.2732, 0.2732, 0.2323]], "relaxed_in": "r²SCAN+rVV10", "starting_structure": "a calculated one from the Alexandria database"}, "values": {"mean_charges_e": {"Ag": 0.07, "Ge": 0.4, "Te": -0.22}, "mean_basin_volumes_Å3": {"Ag": 24.4, "Ge": 22.4, "Te": 37.9}}, "ground_state": {"method": "r²SCAN+rVV10", "program": "our DFT code", "energy_above_hull_meV_per_atom": 81, "magnetic_order": "none"}, "run_times": {"this_property": ["Our DFT code, r²SCAN+rVV10 single point with Bader charges (7 atoms, 392 k-points): 34 s on 4 vCPUs (AMD EPYC)."]}}